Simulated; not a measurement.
{"formula": "TlTiF4", "space_group": "C2/c", "property": "magnetic ground state among collinear orders", "method": {"name": "r²SCAN+U (U = 1.4 eV on Ti)", "program": "dft", "known_error": "On oxides and halides with a U in our tests, it told rightly whether a magnet has a net moment or is an antiferromagnet in 158 of 184, missed measured ordered moments by 0.3 μB on average, and gave an order to 10 of 11 that really have none. Its competing phases and elements may have used any of our builds. Put on one zero, their energies agreed within 0.13 meV per atom in nine of ten, but about one magnetic run in fifty ended in another state."}, "notes": ["The moments are spins alone, and a site's is that within a sphere whose radius is about 0.4 of its atom's shortest bond.", "The values with spin–orbit coupling rest on a further run, with no atom moved and the spins started along c. All the others leave it out.", "In our tests on five chlorides and bromides, the gap in r²SCAN with a U was up to 1.5 eV too narrow. We have tested no fluoride, whose gap may be several eV too narrow.", "With spin–orbit coupling a gap in r²SCAN+U is usually too narrow, so it needn't be nearer the real one than the gap without.", "A U can give moments to a compound with one d electron that really has none, as it does the metal SrVO₃, and VO₂, whose ions really pair."], "caution": "Some of these results are doubtful; see the notes after them.", "values": {"magnetic_order": "antiferromagnetic", "kind_of_order_is_decided_in_this_method": true, "net_moment_μB_per_formula_unit": 0.0, "site_moments_μB": {"Ti": [0.7, -0.7]}, "with_spin_orbit": {"sizes_of_spin_moments_μB": {"Ti": 0.7}}, "without_it_on_the_same_k_points": {"sizes_of_spin_moments_μB": {"Ti": 0.7}}, "list_of_orders": [{"order": "spins opposed in all of the Ti–Ti pairs at 3.83 Å, none at 5.30 Å and none at 6.35 Å", "energy_meV_per_magnetic_atom": -1.9}, {"order": "the ground state's order (spins opposed in all of the Ti–Ti pairs at 3.83 Å, none at 5.30 Å and all at 6.35 Å)", "energy_meV_per_magnetic_atom": -1.9}, {"order": "spins opposed in half of the Ti–Ti pairs at 3.83 Å, all at 5.30 Å and none at 6.35 Å", "energy_meV_per_magnetic_atom": -0.9}, {"order": "spins opposed in half of the Ti–Ti pairs at 3.83 Å, all at 5.30 Å and all at 6.35 Å", "energy_meV_per_magnetic_atom": -0.9}, {"order": "parallel spins", "energy_meV_per_magnetic_atom": 0}]}, "structure": {"cell": {"a": 13.408, "b": 5.304, "c": 5.552, "beta": 109.39}, "sites": [["Tl", "4e", 0, 0.2226, 0.25], ["Ti", "4c", 0.25, 0.25, 0], ["F", "8f", 0.1086, 0.367, 0.9207], ["F", "8f", 0.2082, 0.0545, 0.6669]], "relaxed_in": "r²SCAN+U (U = 1.4 eV on Ti)", "starting_structure": "a calculated one, made by putting other elements into a structure from the Materials Project or the Crystallography Open Database and relaxing it with the learned potential PET-OMat"}, "ground_state": {"method": "r²SCAN+U", "program": "dft", "energy_above_hull_meV_per_atom": 0}, "notes_on_the_results": {"notes": ["By their coarse meshes of k-points, the list's energies can be several meV off.", "Spins are opposed in all of the Ti–Ti pairs at 3.84 Å and in none at 5.30 Å. The spins form alternating (001) layers, 2.6 Å apart. The pairs that F bridges at over 140° are Ti–F–Ti at 3.84 Å (142°), all opposed.", "This is the lowest state found from ten collinear starts. The list's distances and energies, per Ti, are from rougher runs with fewer k-points, on the structure relaxed from parallel spins. With the two compared states relaxed and with the full k-points, this state lies 2.3 meV per Ti below parallel spins. The list leaves out further states, from −0.8 up.", "The electrons with a U may settle in several states, and this is the lowest that a search found in this cell."]}}